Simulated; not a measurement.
{"formula": "Ba2SmInSe5", "space_group": "Cmc2_1", "property": "an insulator's quasiparticle gap, as photoemission measures it", "method": {"name": "G₀W₀, starting from the crystal as relaxed in r²SCAN+rVV10", "program": "dft", "settings": {"start": "r²SCAN"}, "as_run": ["G₀W₀ from r²SCAN, by the DFT code, on the structure that r²SCAN+rVV10 relaxed in the DFT code, with the screening's full dependence on frequency and without spin–orbit coupling or phonons."], "by_quantity": ["band gap, least direct gap: G₀W₀ from r²SCAN"], "in_general": "One step of many-body perturbation theory corrects a starting functional's band edges for screened exchange and correlation. Excitons, phonons and spin–orbit coupling, which usually lower absorption edges, are left out. Started from r²SCAN it averaged 0.1 eV above 24 simple solids' measured gaps, and started from HSE06 0.3, scattering by 0.2. From r²SCAN, shallow filled d levels left gaps too narrow, by 1.4 eV in CuCl and 0.5 in ZnO, probably partly because our basis is incomplete. The DFT code calculates the quasiparticle levels. Our own scripts extrapolate them in plane waves and k-points, interpolate the corrections onto the crystal's denser bands, and for heavy atoms may estimate spin–orbit coupling from its effect in r²SCAN.", "caveats": ["Our PAW files hold the 4f electrons of Sm in the core, as those of a trivalent ion, so its 4f moments and levels are left out unless a method treats that shell by name."]}, "notes": ["G₀W₀ from r²SCAN, by the DFT code, on the structure that r²SCAN+rVV10 relaxed in the DFT code, with the screening's full dependence on frequency and without spin–orbit coupling or phonons.", "The 4f electrons of Sm are held in the core, so this is the gap between the other bands, and any 4f level inside it is missed. There is no harder PAW file with that core, so every run has the usual one for Sm. Spin–orbit coupling on In can narrow the gap by tenths of an eV or more where its p or d states form a band edge, above all a degenerate one, and any change that the coupling has been found to make in this crystal's gap by another method is a guide to how much."], "values": {"band_gap_by_G₀W₀_from_r²SCAN_in_eV": 2.43, "least_direct_gap_by_G₀W₀_from_r²SCAN_in_eV": 2.43, "excess_of_the_least_direct_gap_over_the_band_gap_by_G₀W₀_from_r²SCAN_in_eV": 0}, "structure": {"cell": {"a": 4.302, "b": 18.905, "c": 13.325}, "sites": [["Ba", "4a", 0, 0.1164, 0], ["Ba", "4a", 0, 0.1312, 0.3675], ["Sm", "4a", 0, 0.211, 0.6646], ["In", "4a", 0, 0.4486, 0.2449], ["Se", "4a", 0, 0.0481, 0.6322], ["Se", "4a", 0, 0.2909, 0.021], ["Se", "4a", 0, 0.3143, 0.3158], ["Se", "4a", 0, 0.3588, 0.6813], ["Se", "4a", 0, 0.4948, 0.9166]], "relaxed_in": "r²SCAN+rVV10", "starting_structure": "a measured one from the Crystallography Open Database"}, "notes_on_the_results": {"notes": ["Band gap by G₀W₀: 2.43 eV, direct, at Γ.", "In r²SCAN without rVV10, G₀W₀'s two edge states lie 1.54 eV apart. With bare exact exchange in place of r²SCAN's exchange and correlation they would lie 7.5 eV apart, so screening takes back 5.1 eV. The quasiparticles' weights Z are 0.77 at the top and 0.80 at the bottom.", "Convergence: 10 k-points, with the screening and the empty bands cut off at 100 eV, give an unconverged 2.29 eV. Extrapolating the mesh, from 5 and 10 points, changes that by +0.05 eV. Extrapolating the basis, by runs with harder PAW files and cutoffs of up to 260 eV on a coarser mesh, and by a remainder that is fitted to higher cutoffs in small cells, changes it by +0.09 eV. The numerical error is about ±0.07 eV, mostly from the basis."], "on_the_method": {"caveats": ["The numerical error is about ±0.07 eV, mostly from the basis."], "uncertainty_of_the_calculation": {"band gap": "0.07 eV"}}}, "run_times": {"this_calculation": ["G₀W₀@r²SCAN quasiparticle energies with their ground state, 3 runs (18 atoms): from 2.1 min (3 k-points, 1,354 bands, 100 eV screening cutoff) to 3.7 min (5 k-points, 1,354 bands, 100 eV screening cutoff) on 4 vCPUs (Intel Xeon), summing to 9.1 min.", "G₀W₀@r²SCAN quasiparticle energies with their ground state, 2 runs (18 atoms): 2.1 min (3 k-points, 2,740 bands, 165 eV screening cutoff) and 2.2 min (10 k-points, 1,354 bands, 100 eV screening cutoff) on 16 vCPUs.", "G₀W₀@r²SCAN quasiparticle energies with their ground state (18 atoms, 3 k-points, 5,290 bands, 260 eV screening cutoff): 4.1 min on 60 vCPUs (AMD EPYC).", "r²SCAN+rVV10 single point with band energies (18 atoms, 20 k-points, bands at 3 k-points): 18 s on 4 vCPUs (AMD EPYC).", "Together these used 5.9 vCPU-hours."]}}